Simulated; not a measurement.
{"formula": "Li2TlMnBr6", "space_group": "R-3", "property": "magnetic ground state among collinear orders", "method": {"name": "r²SCAN+U+rVV10 (U = 1.7 eV on Mn)", "program": "dft", "known_error": "On oxides and halides with a U in our tests, it told rightly whether a magnet has a net moment or is an antiferromagnet in 158 of 184, missed measured ordered moments by 0.3 μB on average, and gave an order to 10 of 11 that really have none. Its competing phases and elements may have used any of our builds. Put on one zero, their energies agreed within 0.13 meV per atom in nine of ten, but about one magnetic run in fifty ended in another state."}, "notes": ["The moments are spins alone, and a site's is that within a sphere whose radius is about 0.4 of its atom's shortest bond.", "The values with spin–orbit coupling rest on a further run, with no atom moved and the spins started along c. All the others leave it out.", "In our tests on five chlorides and bromides, the gap in r²SCAN with a U was up to 1.5 eV too narrow."], "caution": "Some of these results are doubtful; see the notes after them.", "values": {"magnetic_order": "antiferromagnetic", "kind_of_order_is_decided_in_this_method": true, "net_moment_μB_per_formula_unit": 0.0, "site_moments_μB": {"Mn": [4.49, -4.49]}, "with_spin_orbit": {"sizes_of_spin_moments_μB": {"Mn": 4.49}}, "without_it_on_the_same_k_points": {"sizes_of_spin_moments_μB": {"Mn": 4.49}}, "list_of_orders_from_another_structure_or_filling": [{"order": "parallel spins", "energy_meV_per_magnetic_atom": 0}, {"order": "the ground state's order (spins opposed in none of the Mn–Mn pairs at 6.76 Å and half at 7.88 Å)", "energy_meV_per_magnetic_atom": 34}, {"order": "spins opposed in none of the Mn–Mn pairs at 6.76 Å and all at 7.88 Å", "energy_meV_per_magnetic_atom": 37}, {"order": "spins opposed in 2/3 of the Mn–Mn pairs at 6.76 Å and 2/3 at 7.88 Å", "energy_meV_per_magnetic_atom": 42}]}, "structure": {"cell": {"a": 6.75, "c": 42.492}, "sites": [["Li", "6c", 0, 0, 0.0842], ["Li", "6c", 0, 0, 0.4105], ["Tl", "3a", 0, 0, 0], ["Tl", "3b", 0, 0, 0.5], ["Mn", "6c", 0, 0, 0.256], ["Br", "18f", 0.0011, 0.3286, 0.7051], ["Br", "18f", 0.0038, 0.3435, 0.8899]], "relaxed_in": "r²SCAN+U+rVV10 (U = 1.7 eV on Mn)", "starting_structure": "a calculated one from the Alexandria database"}, "ground_state": {"method": "r²SCAN+U+rVV10", "program": "dft", "energy_above_hull_meV_per_atom": 46}, "notes_on_the_results": {"notes": ["By their coarse meshes of k-points, the list's energies can be several meV off.", "The runs in the list of orders had another structure, spin state or filling of the orbitals than the ground state, so their energies don't measure the coupling of its spins.", "The crystal's relaxation began in space group P-1 with 10 atoms in the primitive cell, and ended within 0.03 Å of the higher symmetry of space group R-3.", "Spins are parallel out to 6.75 Å, and opposed in all of the Mn–Mn pairs at 7.64 Å and in none at 8.54 Å. The spins form (001) layers 6.6 to 7.6 Å apart, two up and two down. With its spins parallel, the net moment is 5.00 μB per formula unit, which counts the spin outside the spheres too.", "This is the lowest state found from nine collinear starts. The list's distances and energies, per Mn, are from rougher runs with fewer k-points, on the structure to which parallel spins first relaxed. With the two compared states relaxed and with the full k-points, this state lies 7.0 meV per Mn below parallel spins. The list leaves out further states, from +51 up.", "This order ends lower than in the list, after a relaxation that strains the crystal by up to 3.4% and shifts atoms by up to 0.41 Å.", "Parallel spins gain 188 meV per Mn by a distortion that changes the crystal's symmetry, to which an opposed order led, and the comparison allows for that."]}}